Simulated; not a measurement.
{"formula": "Sc3Zn2In4", "space_group": "C2/m", "property": "relaxed structure and formation energy", "method": {"name": "r²SCAN", "program": "dft", "known_error": "On alloys and other crystals with few anions or none in our tests, it missed measured formation enthalpies by 0.05 eV per atom and volumes by 1.5% on average. Its competing phases and elements may have used any of our builds. Put on one zero, their energies agreed within 0.13 meV per atom in nine of ten, but about one magnetic run in fifty ended in another state."}, "notes": ["A learned potential took the relaxation's first steps, and DFT finished it. No distortion of lower symmetry was looked for, except any that an order of spins or orbitals brings, so the crystal may be unstable against one.", "The hull is built from a list of measured and predicted phases of these elements, in the same method. Most of those were relaxed by a learned potential and then loosely by DFT, which in a few left the potential's cell as it was.", "In our tests the cohesive energies of 22 transition metals missed by 0.4 eV per atom on average, and a compound carries its elements' errors in proportion.", "The states at the Fermi level are averaged over about 0.1 eV.", "A label such as Sc1 counts that element's sites, in the structure's order.", "The formation energy is relative to hcp Sc (ferromagnetic in r²SCAN, unlike the real metal; the moments lower that metal by about 40 meV per Sc atom), hcp Zn and tetragonal In.", "Our list of phases has no other structure of this formula, so none was compared."], "values": {"formation_energy_eV_per_atom": -0.424, "energy_above_hull_meV_per_atom": 52, "cohesive_energy_eV_per_atom": 3.16, "band_gap_eV": 0.0, "states_at_fermi_level_per_eV_per_atom": 0.48, "unenhanced_sommerfeld_coefficient_mJ_per_K2_per_mol_of_atoms": 1.14, "density_g_per_cm3": 6.45, "volume_Å3_per_atom": 20.75, "magnetic_order": "none", "dimensions_of_bonding": 3, "is_polar": false, "nearest_neighbours_Å": {"Zn–In": 2.62, "Sc–In": 3.09}, "neighbours": {"Sc1": "8 In (4 at 3.09, 2 at 3.12 and 2 at 3.28 Å), 4 Zn at 3.18 Å and 2 Sc at 3.34 Å", "Sc2": "8 In at 3.09 to 3.25 Å, 4 Zn (1 at 3.10, 1 at 3.12 and 2 at 3.18 Å) and 2 Sc at 3.28 and 3.34 Å", "Zn": "5 In (3 at 2.62 to 2.63 and 2 at 3.28 to 3.29 Å) and 6 Sc (1 at 3.10, 1 at 3.12 and 4 at 3.18 Å)", "In1": "3 Zn (2 at 2.63 and 1 at 3.28 Å), 2 In at 2.83 and 3.39 Å and 6 Sc at 3.09 to 3.20 Å", "In2": "2 Zn at 2.62 and 3.29 Å, 3 In (2 at 2.81 and 1 at 3.39 Å) and 6 Sc at 3.09 to 3.28 Å"}, "lowest_mixture_of_other_formulas": [{"formula": "ScZnIn", "space_group": "P6_3mc", "share_of_atoms": 0.667, "formation_energy_eV_per_atom": -0.479, "structure_is_from": "OQMD"}, {"formula": "ScIn2", "space_group": "Cmmm", "share_of_atoms": 0.333, "formation_energy_eV_per_atom": -0.467, "structure_is_from": "the Materials Project"}], "energy_above_that_mixture_meV_per_atom": 52}, "structure": {"cell": {"a": 10.459, "b": 4.651, "c": 8.717, "beta": 118.26}, "sites": [["Sc", "2a", 0, 0, 0], ["Sc", "4i", 0.3349, 0, 0.3358], ["Zn", "4i", 0.3904, 0, 0.7177], ["In", "4i", 0.062, 0, 0.3866], ["In", "4i", 0.286, 0, 0.9383]], "relaxed_in": "r²SCAN", "before_relaxation": {"source": "a calculated one from the Alexandria database", "space_group": "C2/m", "cell": {"a": 10.513, "b": 4.697, "c": 8.807, "beta": 119.08}, "sites": [["Sc", "2a", 0, 0, 0], ["Sc", "4i", 0.3347, 0, 0.3349], ["Zn", "4i", 0.3916, 0, 0.7189], ["In", "4i", 0.0627, 0, 0.3879], ["In", "4i", 0.2873, 0, 0.9393]]}}, "notes_on_the_results": {"notes": ["No lower state came from starting with parallel or opposed spins."]}, "run_times": {"relaxation_and_ground_state": ["The learned potential PET-MAD, first guess at the structure, which DFT may not use (9 atoms): 12 s on 4 vCPUs (AMD EPYC).", "r²SCAN single point, 4 runs (9 atoms): from 11 s (192 k-points, light settings) to 15 s (60 k-points, spin-polarised) on 4 vCPUs (AMD EPYC), summing to 50 s.", "r²SCAN single point, 9 runs: from 8 s (9 atoms, 192 k-points, spin-polarised, light settings) to 18 s (18 atoms, 96 k-points, spin-polarised, light settings) on 16 vCPUs (AMD EPYC), summing to 97 s.", "r²SCAN relaxation, 2 runs (9 atoms): 11 s (240 k-points, 5 steps) and 14 s (480 k-points, 4 steps) on 16 vCPUs (AMD EPYC).", "r²SCAN single point with band energies (9 atoms, 240 k-points, bands at 347 k-points): 13 s on 16 vCPUs (AMD EPYC).", "Together these used 40 vCPU-minutes."]}}